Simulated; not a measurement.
{"formula": "BaIn4", "space_group": "C2/m", "property": "plasma frequency and Fermi velocity", "method": {"name": "r²SCAN", "program": "The DFT code and BoltzTraP2 26.3.1", "known_error": "In our tests on 28 metals, its plasma frequencies missed the measured ones by 13% in the median and were mostly too high, most of all in the magnets Fe and FeSn, at 1.7 and 2.6 times the measured."}, "notes": ["BoltzTraP2 interpolated the bands from 4348 irreducible k-points. The sums over the Fermi surface are at 300 K, without spin–orbit coupling. The plasma frequency is Drude's, unscreened. All electrons are taken to have one mean free path λ, which isn't calculated. Correlations that make electrons heavier are left out."], "caution": "The crystal's structure or ground state is in some doubt; see the notes after the results.", "values": {"plasma_frequency_eV": 3.6, "rms_fermi_velocity_1e5_m_per_s": 7.34, "resistivity_times_mean_free_path_1e-16_ohm_m2": 29.7, "lowest_plasma_frequency_eV": 2.63, "highest_plasma_frequency_eV": 4.12, "resistivity_times_mean_free_path_along_best_axis_1e-16_ohm_m2": 23.1, "resistivity_times_mean_free_path_along_worst_axis_1e-16_ohm_m2": 48.9}, "structure": {"cell": {"a": 12.446, "b": 5.224, "c": 10.155, "beta": 115.29}, "sites": [["Ba", "4i", 0.1666, 0, 0.2191], ["In", "4i", 0.1413, 0, 0.5607], ["In", "4i", 0.1607, 0, 0.8621], ["In", "4i", 0.4274, 0, 0.0824], ["In", "4i", 0.4322, 0, 0.5953]], "relaxed_in": "r²SCAN", "starting_structure": "a guess, made by putting other elements into another crystal's structure, and relaxing or resizing it with learned potentials"}, "ground_state": {"method": "r²SCAN", "program": "dft", "energy_above_hull_meV_per_atom": 39, "magnetic_order": "none"}, "notes_on_the_results": {"notes": ["The plasma frequency is 4.12 eV along b, 3.86 at 3° from a and 2.63 at 3° from the normal to the ab plane, with a root mean square of 3.60. On their own k-mesh, these sums have 0.27 states per eV and atom at the Fermi level.", "The resistivity times λ is 23.1 × 10⁻¹⁶ Ω m² along b, 26.8 at 2° from a and 48.9 at 2° from the normal to the ab plane, with a harmonic mean of 29.7.", "The remaining notes are on the crystal's structure and ground state.", "The crystal lies 39 meV per atom above another structure of this formula, one from the Materials Project in space group I4/mmm."]}, "run_times": {"this_property": ["r²SCAN single point with band energies, 10 runs (10 atoms, 192 k-points): from 12 s (bands at 72 k-points) to 76 s (bands at 2,174 k-points) on 16 vCPUs (AMD EPYC), summing to 6.3 min.", "BoltzTraP2, band interpolation and Boltzmann transport, 4 runs (10 atoms, 8 bands): from 4 s (72 irreducible k-points) to 11 s (1,543 irreducible k-points) on 4 vCPUs (AMD EPYC), summing to 26 s.", "BoltzTraP2, band interpolation and Boltzmann transport (10 atoms, 8 bands, 4,348 irreducible k-points): 43 s on 32 vCPUs (AMD EPYC).", "Together these used 2.1 vCPU-hours."]}}